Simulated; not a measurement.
{"material": "amorphous SiO₂/largely crystalline HfO₂ with an oxide layer of 50% B and 50% Pa, at 3.6×10¹⁴ cations/cm²", "family": "thinner and thicker dipole layers between amorphous silica and largely crystalline hafnia", "design": {"dopant": "Pa", "codopant": "B", "share": 50, "cations": 4}, "added_cations_1e14_per_cm2": {"B": 1.81, "Pa": 1.81}, "method": "Learned potentials made this structure. NEP89 quenched the two films, and PET-MAD relaxed them, and then, with every mass set to 25 u, melted the middle of the stack at 5000 K, held it at 3200 K for 4.5 ps, cooled it to 1400 K in 9 ps and then to 100 K, and relaxed it. r²SCAN at 500 eV (PAW, Γ point, dipole correction) then relaxed it for up to 12 steps, towards 0.12 eV/Å. Atoms tagged 0 stayed where the potentials put them, and those tagged 2 moved as one body. The undoped stacks' and crystalline oxides' values were calculated beforehand in the DFT code, with the same PAW files. A threshold shift is the vacuum step of a blank, which is the same stack with a layer of HfO₂, less this stack's. The blank's layer has as many cations as this one. What HSE06 adds to the blank is taken from a blank with eight. No cell was tested for whether bonds still join the silica to the hafnia.", "check_against_measurements": "At this dose the method failed its check. With La, Al and Y, mean shifts from the blank were 0.165 V off, where predicting no shift gives 0.166, though the three came out in the measured order. From the stack with no layer, which wasn't the check's zero, they were 0.05 V off. The measured values were interpolated or scaled from other doses, and the other elements and quantities are unchecked at this one. No measured shift was compared for B. No measured shift was compared for Pa.", "limits": "There is no silicon channel, gate metal or fixed charge, and the layer was put at the interface by hand. The potentials have no explicit long-range electrostatics. PET-MAD's energies favour large dipoles more than r²SCAN's do, so it probably exaggerates differences between layers. The slab's free faces can set its gap. The melt's height is fixed by an assumed volume for each oxide, which the added thickness mostly repeats.", "note": "This is one small glass. Its step scatters from glass to glass by 0.6 to 1.2 V, depending on the layer, so only the mean of many is a prediction. A state's shares are as the DFT code divides it among the atoms, and another division would give other shares.", "zero_of_the_shifts": "The blank only adds HfO₂ to HfO₂, which should shift nothing, yet its vacuum step lies 0.21 ± 0.05 V from that of the stack with no layer, for an unknown cause. So the zero of these shifts is unsure by about that much, and those from the blank were mostly more negative than the measured ones.", "threshold_shift_of_all_cells_V": {"mean": -0.231, "standard_error": 0.065, "cells": 126, "mean_from_the_stack_with_no_layer": -0.014}, "r2SCAN": {"vacuum_step_hafnia_less_silica_eV": -1.76, "slab_gap_eV": 2.698, "highest_filled_state_shares": {"O": 0.94, "Si": 0.05, "Hf": 0.0, "Pa": 0.01, "B": 0.0}, "lowest_empty_state_shares": {"O": 0.1, "Si": 0.0, "Hf": 0.01, "Pa": 0.89, "B": 0.0}, "threshold_shift_V": -0.125, "largest_force_left_eV_per_angstrom": 0.084, "dopants": {"B": {"effective_coordination_number": 2.98, "oxygen_bond_angstrom": 1.373, "share_of_its_oxygens_on_Si": 0.17, "share_of_its_oxygens_on_Hf": 0.83}, "Pa": {"effective_coordination_number": 5.05, "oxygen_bond_angstrom": 2.19, "share_of_its_oxygens_on_Si": 0.55, "share_of_its_oxygens_on_Hf": 0.55}}, "Si_O_Si_bridges": 43, "oxygens_on_one_Si": 11, "O_O_bonds": 0}, "structure_from_the_learned_potentials": {"cell_angstrom": [10.5, 10.5, 29.0], "elements": "O O Si O Si Si Si O O O O Si O O O O O O O Si O Si O Si O Si Si O O Si O Si O O O O O Si O O Si O Si Si O O Si O O O O Si Si O O O Si O Si O O O O O O O O Si O Si Si O Hf O O Hf O Hf O O Hf O Hf O O O O O Hf Hf O O Hf O O O O Hf O O Hf O O O O O O O Hf Hf O O O O Hf O Hf O Hf Hf O O Hf Hf Hf O O Hf O O Hf O Hf O O O O Hf O Hf O O O O Pa O Pa B O O B O O O O O", "tags": "011100011011011010010101011011011011110001000101111110110001100010011101221111111222212112211211212112111122122121222221122211212222211122112121111111111111", "positions_angstrom": [[1.367, 3.552, 9.531], [2.008, 4.827, 11.722], [6.688, 5.15, 10.096], [0.111, 3.156, 14.867], [2.68, 0.043, 7.735], [1.785, 3.06, 8.034], [7.221, 2.867, 6.419], [5.278, 7.136, 13.193], [8.922, 8.674, 11.04], [1.906, 1.447, 7.967], [4.447, 0.617, 15.751], [3.091, 7.28, 14.866], [5.672, 4.278, 9.122], [10.047, 8.622, 17.687], [2.718, 6.804, 13.336], [3.459, 10.0, 9.081], [9.331, 7.721, 15.05], [0.466, 3.497, 7.109], [2.461, 7.602, 9.061], [9.943, 2.494, 13.391], [6.526, 1.433, 6.018], [9.768, 7.19, 13.591], [8.234, 2.994, 7.771], [7.556, 9.54, 11.045], [9.153, 5.465, 7.042], [5.28, 7.462, 11.631], [5.6, 1.921, 15.746], [6.089, 9.77, 7.252], [7.383, 0.305, 12.022], [3.355, 10.219, 14.874], [8.081, 5.749, 9.36], [0.002, 8.489, 11.225], [0.008, 3.1, 11.875], [5.876, 3.805, 6.632], [8.914, 1.242, 13.727], [0.86, 7.091, 11.211], [5.613, 6.189, 10.724], [1.414, 3.418, 11.153], [10.291, 7.312, 8.355], [7.688, 7.738, 7.83], [4.943, 3.433, 7.943], [6.443, 1.55, 14.407], [8.811, 6.591, 8.162], [9.366, 3.856, 6.889], [3.839, 0.305, 6.588], [3.885, 8.182, 11.187], [5.399, 0.698, 6.984], [2.505, 2.277, 11.626], [8.762, 3.72, 13.428], [7.266, 4.486, 11.47], [3.923, 8.717, 14.816], [1.543, 6.181, 12.426], [7.811, 4.877, 12.958], [5.242, 8.067, 9.042], [2.818, 2.59, 14.328], [8.423, 6.516, 12.911], [3.756, 8.474, 9.613], [8.5, 3.417, 5.5], [6.584, 8.789, 8.419], [3.216, 0.276, 13.345], [0.322, 5.971, 13.496], [1.533, 9.385, 7.439], [3.312, 3.668, 7.732], [7.314, 9.8, 9.468], [9.438, 0.064, 16.185], [0.505, 9.265, 9.832], [5.182, 1.82, 8.175], [7.492, 0.499, 13.672], [6.766, 5.26, 14.155], [2.313, 1.608, 13.09], [1.046, 8.33, 8.618], [10.453, 8.568, 12.924], [8.476, 9.526, 21.966], [4.978, 0.462, 23.493], [6.534, 4.209, 17.893], [10.146, 2.451, 19.435], [1.441, 9.462, 19.806], [1.535, 5.229, 18.2], [9.185, 4.636, 16.156], [8.278, 1.522, 19.02], [6.599, 2.764, 19.273], [10.224, 5.394, 21.684], [1.472, 4.275, 21.97], [3.226, 0.138, 21.681], [3.225, 5.386, 21.675], [1.697, 7.643, 15.604], [10.226, 0.144, 21.674], [6.263, 1.507, 17.203], [8.238, 5.311, 17.79], [6.726, 6.862, 23.066], [1.474, 0.46, 23.494], [0.764, 1.338, 13.395], [0.226, 9.061, 15.871], [1.472, 2.902, 23.444], [6.704, 9.411, 17.828], [8.544, 3.937, 19.628], [4.971, 2.904, 23.448], [4.788, 5.196, 17.145], [3.224, 2.86, 21.488], [3.503, 9.093, 17.741], [4.828, 0.036, 18.022], [8.473, 5.714, 23.5], [4.275, 6.314, 15.51], [1.488, 3.997, 19.846], [3.081, 1.334, 17.821], [1.556, 1.405, 19.986], [10.225, 8.117, 21.487], [6.725, 8.115, 21.483], [6.649, 8.061, 19.373], [10.226, 6.864, 23.072], [4.976, 5.713, 23.489], [4.897, 3.921, 19.873], [10.226, 2.868, 21.486], [8.168, 6.745, 19.281], [3.226, 6.859, 23.063], [3.226, 8.112, 21.479], [10.227, 1.61, 23.068], [6.727, 0.143, 21.676], [6.726, 1.608, 23.071], [3.281, 2.637, 19.433], [8.544, 9.218, 19.805], [8.477, 0.461, 23.494], [1.475, 9.526, 21.965], [3.226, 1.609, 23.072], [10.112, 7.609, 19.405], [4.957, 9.266, 19.84], [8.475, 8.156, 23.44], [3.381, 7.808, 19.194], [4.975, 8.154, 23.437], [8.478, 2.902, 23.442], [4.975, 4.271, 21.969], [6.726, 5.39, 21.678], [8.476, 4.278, 21.972], [1.133, 4.737, 16.156], [1.888, 10.422, 15.607], [5.016, 1.424, 19.51], [1.478, 8.154, 23.438], [4.977, 9.525, 21.965], [5.214, 6.762, 18.929], [8.606, 10.318, 17.939], [1.478, 5.713, 23.495], [10.468, 0.486, 18.702], [6.72, 2.864, 21.491], [1.521, 6.894, 19.543], [1.971, 2.404, 16.21], [6.854, 6.487, 16.686], [6.667, 7.332, 14.701], [1.076, 0.226, 19.454], [3.162, 3.873, 17.744], [0.522, 2.881, 17.709], [10.398, 4.274, 15.698], [4.935, 3.377, 15.91], [3.151, 6.308, 17.793], [6.462, 8.511, 11.543], [10.157, 5.886, 18.243], [7.194, 9.484, 14.311]]}, "structure_after_r2SCAN": {"cell_angstrom": [10.5, 10.5, 29.0], "elements": "O O Si O Si Si Si O O O O Si O O O O O O O Si O Si O Si O Si Si O O Si O Si O O O O O Si O O Si O Si Si O O Si O O O O Si Si O O O Si O Si O O O O O O O O Si O Si Si O Hf O O Hf O Hf O O Hf O Hf O O O O O Hf Hf O O Hf O O O O Hf O O Hf O O O O O O O Hf Hf O O O O Hf O Hf O Hf Hf O O Hf Hf Hf O O Hf O O Hf O Hf O O O O Hf O Hf O O O O Pa O Pa B O O B O O O O O", "tags": "011100011011011010010101011011011011110001000101111110110001100010011101221111111222212112211211212112111122122121222221122211212222211122112121111111111111", "positions_angstrom": [[1.367, 3.552, 9.531], [2.088, 4.77, 11.695], [6.706, 5.124, 10.085], [0.23, 3.009, 14.76], [2.68, 0.043, 7.735], [1.785, 3.06, 8.034], [7.221, 2.867, 6.419], [5.379, 7.066, 13.155], [8.945, 8.639, 11.05], [1.906, 1.447, 7.967], [4.498, 0.536, 15.588], [3.196, 7.194, 14.803], [5.672, 4.278, 9.122], [10.156, 8.474, 17.525], [2.81, 6.718, 13.28], [3.459, 10.0, 9.081], [9.358, 7.573, 14.996], [0.466, 3.497, 7.109], [2.461, 7.602, 9.061], [10.026, 2.379, 13.308], [6.526, 1.433, 6.018], [9.808, 7.072, 13.536], [8.234, 2.994, 7.771], [7.584, 9.516, 11.027], [9.153, 5.465, 7.042], [5.312, 7.444, 11.601], [5.647, 1.817, 15.638], [6.089, 9.77, 7.252], [7.425, 0.296, 11.976], [3.426, 10.124, 14.709], [8.081, 5.749, 9.36], [0.028, 8.456, 11.221], [0.081, 3.044, 11.833], [5.876, 3.805, 6.632], [9.003, 1.138, 13.678], [0.904, 7.062, 11.199], [5.645, 6.176, 10.699], [1.485, 3.371, 11.124], [10.291, 7.312, 8.355], [7.688, 7.738, 7.83], [4.943, 3.433, 7.943], [6.532, 1.485, 14.33], [8.811, 6.591, 8.162], [9.366, 3.856, 6.889], [3.839, 0.305, 6.588], [3.906, 8.163, 11.186], [5.399, 0.698, 6.984], [2.578, 2.202, 11.5], [8.825, 3.609, 13.354], [7.278, 4.411, 11.434], [4.019, 8.633, 14.716], [1.61, 6.122, 12.383], [7.874, 4.773, 12.906], [5.242, 8.067, 9.042], [2.895, 2.449, 14.167], [8.484, 6.409, 12.832], [3.756, 8.474, 9.613], [8.5, 3.417, 5.5], [6.584, 8.789, 8.419], [3.293, 0.136, 13.165], [0.397, 5.889, 13.452], [1.533, 9.385, 7.439], [3.312, 3.668, 7.732], [7.314, 9.8, 9.468], [9.501, -0.081, 16.042], [0.505, 9.265, 9.832], [5.182, 1.82, 8.175], [7.574, 0.417, 13.621], [6.863, 5.181, 14.123], [2.379, 1.473, 12.932], [1.046, 8.33, 8.618], [10.488, 8.498, 12.932], [8.573, 9.32, 21.808], [5.075, 0.256, 23.335], [6.627, 4.06, 17.742], [10.261, 2.283, 19.269], [1.531, 9.275, 19.643], [1.605, 5.066, 18.081], [9.298, 4.496, 16.022], [8.372, 1.351, 18.867], [6.694, 2.584, 19.099], [10.32, 5.188, 21.526], [1.568, 4.069, 21.812], [3.323, -0.068, 21.524], [3.321, 5.179, 21.517], [1.801, 7.551, 15.533], [10.323, -0.063, 21.516], [6.3, 1.395, 17.094], [8.344, 5.15, 17.654], [6.823, 6.655, 22.908], [1.571, 0.254, 23.336], [0.834, 1.191, 13.223], [0.291, 8.953, 15.699], [1.568, 2.696, 23.286], [6.792, 9.27, 17.68], [8.647, 3.76, 19.454], [5.068, 2.698, 23.29], [4.863, 5.05, 17.084], [3.32, 2.654, 21.33], [3.605, 8.931, 17.599], [4.924, -0.133, 17.909], [8.57, 5.508, 23.342], [4.408, 6.259, 15.456], [1.562, 3.802, 19.703], [3.18, 1.174, 17.681], [1.666, 1.209, 19.846], [10.321, 7.911, 21.329], [6.822, 7.909, 21.325], [6.748, 7.875, 19.207], [10.322, 6.658, 22.914], [5.072, 5.506, 23.331], [4.982, 3.749, 19.692], [10.323, 2.661, 21.328], [8.266, 6.567, 19.157], [3.323, 6.653, 22.905], [3.322, 7.905, 21.321], [10.324, 1.404, 22.91], [6.824, -0.064, 21.518], [6.823, 1.402, 22.914], [3.373, 2.454, 19.29], [8.632, 9.036, 19.651], [8.573, 0.254, 23.336], [1.572, 9.319, 21.807], [3.322, 1.402, 22.914], [10.207, 7.457, 19.245], [5.056, 9.081, 19.686], [8.572, 7.95, 23.282], [3.456, 7.646, 19.051], [5.071, 7.947, 23.279], [8.574, 2.696, 23.284], [5.072, 4.064, 21.811], [6.823, 5.184, 21.52], [8.572, 4.071, 21.814], [1.249, 4.596, 16.027], [1.972, 10.355, 15.446], [5.107, 1.24, 19.399], [1.574, 7.948, 23.28], [5.073, 9.318, 21.808], [5.301, 6.581, 18.78], [8.71, 10.147, 17.806], [1.574, 5.507, 23.338], [10.565, 0.32, 18.555], [6.817, 2.657, 21.333], [1.605, 6.718, 19.416], [2.15, 2.303, 16.081], [6.99, 6.407, 16.616], [6.715, 7.226, 14.679], [1.172, 0.046, 19.303], [3.231, 3.711, 17.614], [0.658, 2.726, 17.556], [10.513, 4.135, 15.574], [4.932, 3.248, 15.806], [3.224, 6.142, 17.676], [6.481, 8.501, 11.522], [10.249, 5.747, 18.095], [7.274, 9.401, 14.234]]}, "run_times": ["melt and quench of 2 cells with the learned potential PET-MAD, 64 runs (156 atoms): 2,902 to 4,770 s each on 4 vCPUs (AMD EPYC).", "r²SCAN relaxation, 127 runs (156 atoms): 248 to 3,036 s each on 16 vCPUs (AMD EPYC, Intel Xeon).", "HSE06 single point, 4 runs (156 atoms): 382 to 562 s each on 16 vCPUs (AMD EPYC)."]}